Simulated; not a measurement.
{"formula": "BaCdIn2Cl6", "space_group": "R-3", "property": "refractive index and optical absorption", "method": {"name": "r²SCAN+rVV10 by independent particles, moved to HSE06's gap, without excitons, local fields, phonons or spin–orbit coupling", "program": "dft", "known_error": "In our tests on 54 crystals with direct gaps over 1.2 eV, it missed the refractive index measured below the gap by 3% on average, while Abbe numbers were about a quarter too high, and absorption near the edge was often only half the measured."}, "notes": ["The onsets share the error of HSE06's gap. In our tests on 31 oxides and halides of Zn, Cd, Ga, In, Ge, Sn or Sb, HSE06's gap was nearly always narrower than the measured one, by 0.55 eV on average.", "Coordinates of k are in the reciprocal axes of the conventional cell.", "The remaining notes are on the crystal's structure and ground state.", "The gap of a halide in r²SCAN+rVV10 is typically 25 to 35% too narrow, by our tests."], "caution": "The crystal's structure or ground state is in some doubt; see the notes after the results.", "structure": {"cell": {"a": 8.01, "c": 16.743}, "sites": [["Ba", "3a", 0, 0, 0], ["Cd", "3b", 0, 0, 0.5], ["In", "6c", 0, 0, 0.274], ["Cl", "18f", 0.0429, 0.2808, 0.5931]], "relaxed_in": "r²SCAN+rVV10", "starting_structure": "a calculated one from the Alexandria database"}, "values": {"refractive_index_at_long_wavelengths": 1.91, "electronic_permittivity": 3.65, "refractive_index_at_589_nm": 1.97, "refractive_index_at_589_nm_by_polarisation": {"across c": 1.97, "along c": 1.98}, "birefringence_at_long_wavelengths": 0.002, "birefringence_at_589_nm": 0.012, "abbe_number": 19, "onset_of_direct_absorption_at_1_per_μm_eV": 4.12, "onset_above_band_gap_eV": 0.25, "onset_of_direct_absorption_at_10_per_μm_eV": 4.28, "direct_absorption_at_589_nm_per_μm": 0, "efficiency_of_an_ideal_solar_cell_0.5_μm_thick_by_direct_absorption_percent": 0.0}, "ground_state": {"method": "r²SCAN+rVV10", "program": "dft", "energy_above_hull_meV_per_atom": 83, "magnetic_order": "none"}, "notes_on_the_results": {"notes": ["Every transition is moved up by 0.55 eV, which makes the least direct gap 4.06 eV, as in HSE06. The band gap in HSE06 is 3.88 eV, and without phonons nothing is absorbed between the two.", "The transition across r²SCAN+rVV10's least direct gap, at a point near k = (0, 0, 1.33), is weak: its Kane energy 2|p|²/m is 0.25 eV, as a mean over polarisations (0.00 across c and 0.74 along c). The first transition at that point whose mean Kane energy is 1 eV or more lies 0.29 eV higher.", "Some polarisation reaches 1 per μm at 4.08 eV, and at 4.18 eV all of them do, a spread of 0.10 eV. By axis, it is first reached at 4.18 eV across c and 4.08 eV along c.", "Up to 11 eV, the mean ε₂, smoothed by 0.1 eV, has peaks of 4.9 at 6.4 eV, 4.1 at 7.9 eV and 3.3 at 9.2 eV.", "The remaining notes are on the crystal's structure and ground state.", "The crystal's relaxation moved far from the starting structure.", "The crystal's relaxation began in space group R3 with 10 atoms in the primitive cell, and ended within 0.03 Å of the higher symmetry of space group R-3."]}, "run_times": {"this_property": ["HSE06 single point with band energies (10 atoms, 3×3×3 k-mesh, bands at 4 k-points): 64 s on 16 vCPUs (Intel Xeon).", "r²SCAN+rVV10 single point with independent-particle optics (10 atoms, 4×4×4 k-mesh, 109 bands, k·p interpolation between the k-points): 73 s on 4 vCPUs (Intel Xeon).", "r²SCAN+rVV10 single point with independent-particle optics (10 atoms, 4×4×4 k-mesh, 1 k-point for the optics, 32 empty bands): 44 s on 4 vCPUs (Intel Xeon).", "Together these used 25 vCPU-minutes."]}}